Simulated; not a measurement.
{"formula": "CaBi2O6", "space_group": "P-31m", "property": "elastic stiffness", "method": {"name": "r²SCAN, from the stresses under strains of about 1% with the atoms relaxed, at 0 K", "program": "dft", "known_error": "In our tests of r²SCAN on semiconductors and insulators without moments, the bulk modulus was typically 6% from the measured one (167 crystals), and the shear modulus 4%, mostly too high (57)."}, "notes": ["The constants are the independent ones, in Voigt's notation, with x along a and y in the plane of a and b.", "The first three moduli are a polycrystal's, as Hill's means of Reuss's and Voigt's bounds, and they give the sound speeds and the Debye temperature. The hydrostatic bulk modulus is a single crystal's, in the limit of zero pressure. The minimum conductivity is Cahill's estimate of what vibrations alone would carry in the same solid fully disordered, at high temperature, and isn't the crystal's.", "An elastically stable crystal can still have unstable vibrations.", "The values leave out spin–orbit coupling.", "The remaining notes are on the crystal's structure and ground state.", "The gap in r²SCAN is typically 20 to 30% too narrow, by our tests."], "caution": "The crystal's structure or ground state is in some doubt; see the notes after the results.", "values": {"bulk_modulus_GPa": 91.0, "shear_modulus_GPa": 43.5, "young_modulus_GPa": 112, "poisson_ratio": 0.29, "elastically_stable": true, "elastic_constants_GPa": {"C11": 200, "C12": 104, "C13": 53.6, "C33": 90.7, "C44": 41.9, "C15": 7.3}, "density_g_per_cm3": 6.94, "hydrostatic_bulk_modulus_GPa": 80.5, "bulk_modulus_bounds_GPa": [80.5, 101], "shear_modulus_bounds_GPa": [41.8, 45.1], "universal_anisotropy_index": 0.65, "bulk_over_shear_modulus": 2.09, "young_moduli_along_x_y_z_GPa": [135, 135, 71.8], "linear_compressibilities_along_x_y_z_per_TPa": [1.7, 1.7, 9.01], "longitudinal_sound_speed_km_per_s": 4.63, "transverse_sound_speed_km_per_s": 2.5, "mean_sound_speed_km_per_s": 2.79, "debye_temperature_K": 339, "minimum_lattice_thermal_conductivity_W_per_m_K": 0.89}, "structure": {"cell": {"a": 5.534, "c": 5}, "sites": [["Ca", "1a", 0, 0, 0], ["Bi", "2d", "1/3", "2/3", 0.5], ["O", "6k", 0.36, 0, 0.2713]], "relaxed_in": "r²SCAN", "starting_structure": "a calculated one from the Open Quantum Materials Database"}, "ground_state": {"method": "r²SCAN", "program": "dft", "energy_above_hull_meV_per_atom": 28, "magnetic_order": "none"}, "notes_on_the_results": {"notes": ["The remaining notes are on the crystal's structure and ground state.", "Learned potentials relaxed some other structures of this formula and put them higher, and DFT didn't calculate them, so one may still be lower."]}, "run_times": {"this_property": ["r²SCAN relaxation in a fixed cell for the elastic constants, 5 runs (9 atoms, 150 k-points): from 11 s to 20 s (both of those: 4 steps) on 4 vCPUs, summing to 79 s."]}}